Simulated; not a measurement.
{"formula": "UO2F2", "space_group": "R-3m", "property": "large polarons", "method": {"name": "r²SCAN+rVV10, by Fröhlich's model and Feynman's solution of it, from the band masses, the Born charges and the vibrations at Γ, with the response to a field in r²SCAN", "program": "dft", "known_error": "In our tests on six simple semiconductors and halides, the electrons' coupling lay within 20% of the value that follows from measurements in five (listed by Devreese, arXiv:cond-mat/0004497) and was half of it in CuCl (whose measured phonon we took from memory), and holes, edges of d or f bands and compounds of Pb, Bi or Po weren't tested."}, "notes": ["Spin–orbit coupling is left out. Where an edge is made of the levels of U, other than s levels, it can change that carrier's mass severalfold, and the other values change with the mass.", "Masses are in electron masses, at the polar phonons' energy from each band edge, and α is the Fröhlich coupling. The model leaves out short-range forces, which can trap a carrier whatever its α.", "Here k is in the reciprocal vectors of the cell that is given.", "The remaining notes are on the crystal's structure and ground state.", "Where empty 5f levels set the gap, that in r²SCAN+rVV10 can be far narrower than a hybrid functional's, and we haven't tested it against measurement.", "With spin–orbit coupling a gap in r²SCAN+rVV10 is usually too narrow, so it needn't be nearer the real one than the gap without."], "caution": "Some of these results are doubtful; see the notes after them.", "structure": {"cell": {"a": 4.208, "c": 14.994}, "sites": [["U", "3a", 0, 0, 0], ["O", "6c", 0, 0, 0.1166], ["F", "6c", 0, 0, 0.3361]], "relaxed_in": "r²SCAN+rVV10", "starting_structure": "a calculated one from the Materials Project"}, "values": {"electron_frohlich_coupling": null, "electron_polaron_binding_meV": null, "electron_polaron_mass_m_e": null, "hole_frohlich_coupling": 7.17, "hole_polaron_binding_meV": null, "hole_polaron_mass_m_e": null, "mean_longitudinal_polar_phonon_meV": 52}, "ground_state": {"method": "r²SCAN+rVV10", "program": "dft", "energy_above_hull_meV_per_atom": 0, "magnetic_order": "none"}, "notes_on_the_results": {"notes": ["ε∞ is 2.76 and ε₀ is 6.73, and 1/ε∞ − 1/ε₀, as a mean over directions, is 0.206. The longitudinal polar modes that screen most lie between 40 and 122 meV. One mean stands for them only roughly.", "Electrons, at a point near k = (0.33, 0.33, 0): the conductivity mass is 22, and α uses ⟨√m⟩² = 30. Summed over the polar modes, α is 17.04, and with a mean phonon of 53 meV the length √(ħ/2mω) is 1.5 Å. The polaron is bound by 1790 meV, and its mass is 56000. With the band's anisotropy, the coupling is taken to add to the polaron's mass as α = 19.64 would in a round band. By direction and band, the masses run from about 18 to 270 or more, so one mass stands for them only roughly. The polaron's binding and mass are unsure, since so strongly coupled a carrier may well trap itself and hop, which a large polaron's model doesn't describe. None of these numbers for the electrons counts as a value, since their band is so far from a parabola that the fitted conductivity mass may be far too light, and since in r²SCAN+rVV10 another valley at a point near k = (0, 0, 0.01), or a flat stretch of the band, lies within 0.05 eV of their edge, and the model leaves that out.", "Holes, at Γ: the conductivity mass is 4.3, and α uses ⟨√m⟩² = 4.4. Summed over the polar modes, α is 7.17, and with a mean phonon of 52 meV the length √(ħ/2mω) is 4.1 Å. The polaron is bound by 438 meV, and its mass is 67. The polaron's binding and mass count as no value, since so strongly coupled a carrier may well trap itself and hop, which a large polaron's model doesn't describe.", "The remaining notes are on the crystal's structure and ground state.", "Learned potentials relaxed some other structures of this formula and put them higher, and DFT didn't calculate them, so one may still be lower."]}, "run_times": {"this_property": ["r²SCAN+rVV10 finite-difference Γ-point phonons with their ground state (5 atoms, 196 k-points): 54 s on 16 vCPUs (AMD EPYC).", "r²SCAN DFPT permittivity and Born charges with their ground state (5 atoms, 196 k-points): 33 s on 4 vCPUs (AMD EPYC).", "r²SCAN+rVV10 single point with band energies, 4 runs (5 atoms, 196 k-points): from 4 s (bands at 3 k-points) to 9 s (bands at 56 k-points) on 4 vCPUs, summing to 25 s.", "Together these used 18 vCPU-minutes."]}}